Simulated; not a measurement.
{"formula": "Cs5AuBi2", "space_group": "R-3m", "property": "electric field gradients and quadrupole couplings", "method": {"name": "r²SCAN+rVV10", "program": "dft", "known_error": "These runs use's own PAW data, which differ from the ground state's."}, "notes": ["Spin–orbit coupling is left out, which can move the gradients at and beside Au and Bi. In our tests it moved some heavy elements' by next to nothing, and Bi's in Bi₂Se₃ by over half.", "The remaining notes are on the crystal's structure and ground state.", "Without spin–orbit coupling, the gap in r²SCAN+rVV10 of a compound of Pb, Bi or Po can be far wider than the real one, as it is in PbTe and Bi₂Te₃.", "With spin–orbit coupling a gap in r²SCAN+rVV10 is usually too narrow, so it needn't be nearer the real one than the gap without."], "structure": {"cell": {"a": 6.472, "c": 30.444}, "sites": [["Cs", "3a", 0, 0, 0], ["Cs", "6c", 0, 0, 0.1402], ["Cs", "6c", 0, 0, 0.2841], ["Au", "3b", 0, 0, 0.5], ["Bi", "6c", 0, 0, 0.4103]], "relaxed_in": "r²SCAN+rVV10", "starting_structure": "a calculated one from the Alexandria database"}, "values": {"sites": {"Cs1": {"Vzz_1e21_V_per_m2": -0.25, "asymmetry": 0.0, "isotope": "133Cs", "quadrupole_coupling_size_MHz": 0.021, "highest_NQR_line_MHz": 0.004}, "Cs2": {"Vzz_1e21_V_per_m2": 7.55, "asymmetry": 0.0, "isotope": "133Cs", "quadrupole_coupling_size_MHz": 0.626, "highest_NQR_line_MHz": 0.134}, "Cs3": {"Vzz_1e21_V_per_m2": 5.45, "asymmetry": 0.0, "isotope": "133Cs", "quadrupole_coupling_size_MHz": 0.452, "highest_NQR_line_MHz": 0.097}, "Au": {"Vzz_1e21_V_per_m2": -43.8, "asymmetry": 0.0, "isotope": "197Au", "quadrupole_coupling_size_MHz": 580, "highest_NQR_line_MHz": 290}, "Bi": {"Vzz_1e21_V_per_m2": 31.1, "asymmetry": 0.0, "Vzz_axis": "along c (towards a neighbouring Au)", "isotope": "209Bi", "quadrupole_coupling_size_MHz": 318, "highest_NQR_line_MHz": 53.0}}}, "ground_state": {"method": "r²SCAN+rVV10", "program": "dft", "energy_above_hull_meV_per_atom": 0, "magnetic_order": "none"}, "notes_on_the_results": {"notes": ["The gradients are for atoms at rest. Vzz is the tensor's principal value of largest size. A coupling is the size of eQVzz/h, for the isotope's tabulated quadrupole moment Q (Stone, IAEA, INDC(NDS)-0833, 2021, and for Bi arXiv:2503.19488). A site's number counts its element's sites in the structure's order.", "By Löwdin's projections in the DFT code, Bi's p orbital along the axis of Vzz holds 1.18 electrons, and the two across it 1.34 each on average. These counts move charge from anions to cations, so they compare only between sites with like neighbours, and to about 0.03 electron. In our tests an imbalance of under 0.2 electron followed the gradient poorly.", "The gradient at Au is less sure than the known error says. Those of linear gold(I) were 11 to 38% too small, and those of square-planar gold(III) up to 1.9 mm/s off, most of all where the measured one is near zero."]}, "run_times": {"this_property": ["r²SCAN+rVV10 single point with electric field gradients (8 atoms, 108 k-points): 19 s on 4 vCPUs (Intel Xeon).", "r²SCAN+rVV10 single point (8 atoms, 108 k-points): 31 s on 4 vCPUs (Intel Xeon).", "Together these used 3.3 vCPU-minutes."]}}